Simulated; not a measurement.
{"formula": "Ga2Sn2S5", "space_group": "Pna2_1", "property": "formation and cohesive energy", "units": {"formation energy": "eV per atom", "cohesive energy": "eV per atom"}, "notes": ["The measured volume is a single paper's, mostly at room temperature, and other papers' can differ from it by 1 or 2%.", "These energies are for 0 K, without zero-point motion, and without spin–orbit coupling unless their method names it.", "The starting structure is a measured one from the Crystallography Open Database, with 36 atoms in the primitive cell.", "A method without structure_from relaxed the crystal itself. Its time sums all of its runs on this crystal, with any search of magnetic orders. A method with structure_from starts from that ground state, whose runs its time leaves out, and so does one with relaxed_again_from, which then relaxes the crystal by its own method. Runs on elements and free atoms, which many crystals share, are mostly left out too. Machines differ, so like runs' times can differ severalfold. K-points are counted before symmetry."], "calculated": {"the local density approximation": [{"method": "LDA", "program": "our DFT code", "notes": ["Its PAW files were made for PBE, and in tests two programs' LDA formation energies typically differed by 0.01 eV per atom, and by 0.02 in oxides."], "values": {"formation energy": -0.62}, "volume_above_measured_percent": -5.8, "vCPU_hours": 0.78, "longest_run": "Our DFT code, LDA single point (36 atoms, 12 k-points, spin-polarised): 69 s on 4 vCPUs (Intel Xeon)"}], "GGAs": [{"method": "BLYP", "program": "our DFT code", "values": {"formation energy": -0.609}, "volume_above_measured_percent": 19.2, "vCPU_hours": 0.6, "longest_run": "Our DFT code, BLYP single point (36 atoms, 12 k-points, spin-polarised): 95 s on 4 vCPUs (Intel Xeon)"}, {"method": "PBE", "program": "VASP 6.6.1", "values": {"formation energy": -0.592}, "volume_above_measured_percent": 7.1}, {"method": "PBE", "program": "our DFT code", "values": {"formation energy": -0.598}, "volume_above_measured_percent": 7.1, "vCPU_hours": 0.63, "longest_run": "Our DFT code, PBE single point (36 atoms, 12 k-points, spin-polarised): 94 s on 4 vCPUs (Intel Xeon)"}, {"method": "PBEsol", "program": "our DFT code", "values": {"formation energy": -0.608}, "volume_above_measured_percent": -1.9, "vCPU_hours": 0.71, "longest_run": "Our DFT code, PBEsol single point (36 atoms, 12 k-points, spin-polarised): 73 s on 4 vCPUs (Intel Xeon)"}, {"method": "PBEsol", "program": "VASP 6.6.1", "values": {"formation energy": -0.602}, "volume_above_measured_percent": -1.9}, {"method": "revPBE", "program": "our DFT code", "values": {"formation energy": -0.556}, "volume_above_measured_percent": 13.5, "vCPU_hours": 1.1, "longest_run": "Our DFT code, revPBE single point with band energies (36 atoms, 12 k-points, bands at 40 k-points): 78 s on 16 vCPUs (AMD EPYC)"}, {"method": "RPBE", "program": "our DFT code", "values": {"formation energy": -0.557}, "volume_above_measured_percent": 16.0, "vCPU_hours": 0.94, "longest_run": "Our DFT code, RPBE single point (36 atoms, 12 k-points, spin-polarised): 84 s on 4 vCPUs (Intel Xeon)"}], "GGAs with dispersion forces": [{"method": "BEEF-vdW", "program": "VASP 6.6.1", "values": {"formation energy": -0.628}, "volume_above_measured_percent": 9.6}, {"method": "optB86b-vdW", "program": "VASP 6.6.1", "values": {"formation energy": -0.644}, "volume_above_measured_percent": 0.6}, {"method": "optB88-vdW", "program": "VASP 6.6.1", "values": {"formation energy": -0.667}, "volume_above_measured_percent": 3.4}, {"method": "PBE+D3", "program": "our DFT code", "values": {"formation energy": -0.636}, "volume_above_measured_percent": -1.2, "vCPU_hours": 0.76, "longest_run": "Our DFT code, PBE+D3 single point (36 atoms, 12 k-points, spin-polarised): 79 s on 4 vCPUs (Intel Xeon)"}, {"method": "rev-vdW-DF2", "program": "VASP 6.6.1", "values": {"formation energy": -0.646}, "volume_above_measured_percent": 1.4}, {"method": "revPBE+D3", "program": "our DFT code", "values": {"formation energy": -0.654}, "volume_above_measured_percent": -4.1, "vCPU_hours": 0.72, "longest_run": "Our DFT code, revPBE+D3 single point (36 atoms, 12 k-points, spin-polarised): 80 s on 4 vCPUs (Intel Xeon)"}, {"method": "rVV10", "program": "VASP 6.6.1", "values": {"formation energy": -0.648}, "volume_above_measured_percent": 4.7}, {"method": "vdW-DF-cx", "program": "VASP 6.6.1", "values": {"formation energy": -0.63}, "volume_above_measured_percent": -1.8}, {"method": "vdW-DF2", "program": "VASP 6.6.1", "values": {"formation energy": -0.674}, "volume_above_measured_percent": 15.9}, {"method": "vdW-DF3-opt2", "program": "VASP 6.6.1", "values": {"formation energy": -0.644}, "volume_above_measured_percent": 0.4}], "meta-GGAs": [{"method": "MS2", "program": "VASP 6.6.1", "values": {"formation energy": -0.611}, "volume_above_measured_percent": 1.5}, {"method": "OFR2", "program": "VASP 6.6.1", "notes": ["In our tests this functional took one or more elements, which it isn't run on, to energies that seem too low by over 0.1 eV per atom. A compound could do the same."], "values": {"formation energy": -0.632}, "volume_above_measured_percent": -0.4}, {"method": "r²SCAN", "program": "our DFT code", "values": {"formation energy": -0.686, "cohesive energy": 3.68}, "volume_above_measured_percent": 3.8, "vCPU_hours": 0.76, "longest_run": "Our DFT code, r²SCAN single point with band energies (36 atoms, 12 k-points, bands at 40 k-points): 38 s on 16 vCPUs (AMD EPYC)"}, {"method": "r²SCAN", "program": "ABINIT 10.8.3", "values": {"formation energy": -0.691}, "volume_above_measured_percent": 3.9}, {"method": "r²SCAN+D3", "program": "our DFT code", "values": {"formation energy": -0.7}, "volume_above_measured_percent": 0.5, "vCPU_hours": 0.62, "longest_run": "Our DFT code, r²SCAN+D3 single point with band energies (36 atoms, 12 k-points, bands at 48 k-points): 34 s on 16 vCPUs (AMD EPYC)"}, {"method": "r²SCAN+D4", "program": "our DFT code", "values": {"formation energy": -0.701}, "volume_above_measured_percent": 2.5, "vCPU_hours": 0.92, "longest_run": "Our DFT code, r²SCAN+D4 single point with band energies (36 atoms, 12 k-points, bands at 35 k-points): 57 s on 16 vCPUs (Intel Xeon)"}, {"method": "r²SCAN+rVV10", "program": "our DFT code", "values": {"formation energy": -0.699, "cohesive energy": 3.85}, "volume_above_measured_percent": 0.4, "vCPU_hours": 0.72, "longest_run": "Our DFT code, r²SCAN+rVV10 single point with band energies (36 atoms, 12 k-points, bands at 28 k-points): 44 s on 16 vCPUs (Intel Xeon)"}, {"method": "SCAN", "program": "VASP 6.6.1", "values": {"formation energy": -0.655}, "volume_above_measured_percent": 2.4}, {"method": "r²SCAN+rVV10, corrected for spin–orbit coupling", "program": "our DFT code", "structure_from": "r²SCAN+rVV10", "spin_orbit_shift_from": {"formation energy": "r²SCAN+rVV10+SOC in our DFT code"}, "values": {"formation energy": -0.693}, "vCPU_hours": 0.24, "longest_run": "Our DFT code, r²SCAN+rVV10+SOC single point with band energies (36 atoms, 8 k-points, bands at 13 k-points): 53 s on 16 vCPUs (AMD EPYC)"}, {"method": "r²SCAN, corrected for spin–orbit coupling", "program": "our DFT code", "structure_from": "r²SCAN", "spin_orbit_shift_from": {"formation energy": "r²SCAN+SOC in our DFT code"}, "values": {"formation energy": -0.681}, "vCPU_hours": 0.29, "longest_run": "Our DFT code, r²SCAN+SOC single point with band energies (36 atoms, 8 k-points, bands at 15 k-points): 65 s on 16 vCPUs (AMD EPYC)"}], "hybrid functionals": [{"method": "B3LYP", "program": "our DFT code", "values": {"formation energy": -0.678}, "volume_above_measured_percent": 14.6, "vCPU_hours": 2.9, "longest_run": "Our DFT code, B3LYP relaxation (36 atoms, 12 k-points, 8 steps): 2.9 min on 32 vCPUs (AMD EPYC)"}, {"method": "HSE06", "program": "our DFT code", "values": {"formation energy": -0.653}, "volume_above_measured_percent": 4.9, "vCPU_hours": 2.6, "longest_run": "Our DFT code, HSE06 single point with band energies (36 atoms, 4 k-points, bands at 3 k-points): 1.8 min on 16 vCPUs (Intel Xeon)"}, {"method": "HSE06+D3", "program": "our DFT code", "values": {"formation energy": -0.698}, "volume_above_measured_percent": -4.0, "vCPU_hours": 2.4, "longest_run": "Our DFT code, HSE06+D3 relaxation (36 atoms, 12 k-points, 8 steps): 1.9 min on 32 vCPUs (AMD EPYC)"}, {"method": "HSEsol", "program": "our DFT code", "values": {"formation energy": -0.664}, "volume_above_measured_percent": -1.0, "vCPU_hours": 15, "longest_run": "Our DFT code, HSEsol relaxation (36 atoms, 12 k-points, 8 steps): 22 min on 32 vCPUs (AMD EPYC)"}, {"method": "PBE0", "program": "our DFT code", "values": {"formation energy": -0.661}, "volume_above_measured_percent": 4.7, "vCPU_hours": 3.2, "longest_run": "Our DFT code, PBE0 relaxation (36 atoms, 12 k-points, 7 steps): 2.9 min on 32 vCPUs (Intel Xeon)"}, {"method": "r²SCAN0", "program": "our DFT code", "values": {"formation energy": -0.712}, "volume_above_measured_percent": 3.3, "vCPU_hours": 4.0, "longest_run": "Our DFT code, r²SCAN0 relaxation (36 atoms, 12 k-points, 7 steps): 4.3 min on 32 vCPUs (AMD EPYC)"}, {"method": "r²SCANh", "program": "our DFT code", "values": {"formation energy": -0.698}, "volume_above_measured_percent": 3.6, "vCPU_hours": 2.7, "longest_run": "Our DFT code, r²SCAN single point with band energies (36 atoms, 12 k-points, bands at 40 k-points): 3.3 min on 4 vCPUs (Intel Xeon Platinum 8488C)"}, {"method": "HSE06, corrected for spin–orbit coupling", "program": "our DFT code", "structure_from": "HSE06", "spin_orbit_shift_from": {"formation energy": "r²SCAN+SOC in our DFT code"}, "values": {"formation energy": -0.648}, "vCPU_hours": 6.0, "longest_run": "Our DFT code, HSE06+SOC single point with band energies (36 atoms, 4 k-points, bands at 3 k-points): 21 min on 16 vCPUs (Intel Xeon)"}]}, "without_a_value": [{"methods": ["HSE06 in VASP", "r²SCAN in VASP"], "why": "It gave no result. The electrons did not reach self-consistency."}, {"methods": ["AM05 in VASP"], "why": "It ran, and gave no value of this that we count. Its report says: Elemental S couldn't be calculated in AM05, so there is no formation energy."}, {"methods": ["revTPSS in VASP"], "why": "Our set-up doesn't run it."}, {"methods": ["r²SCAN-L in VASP"], "why": "Our set-up doesn't run it."}]}